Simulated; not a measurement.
{"formula": "Sr5Mo2N7", "space_group": "P-1", "property": "point defect", "of": {"defect": "interstitial H"}, "method": {"name": "r²SCAN supercell at one k-point, searched from several starting structures in PBEsol, corrected for its size, and set against HSE06's band edges", "program": "VASP 6.6.1, with our DFT code for the band edges and the permittivity, and pydefect 0.10.1 for the correction", "known_error": "Hydrogen's levels were 0.07 eV from measured ones on average in eight semiconductors; formation energies were 0.5 eV off for Schottky and Frenkel pairs, nearly all in halides, and a like calculation of neutral oxygen vacancies was 0.8 eV off."}, "notes": ["Charges from +1 to −1 were calculated, in a supercell of 56 atoms whose images lie 9.9 Å apart. There, at one mean-value k-point, away from Γ, VASP relaxed 13 defect structures with PBEsol, and then, with r²SCAN, the best at each charge that the defect held. A relaxation stops, often at its first step in the second functional, once it is predicted to gain under 4 meV more in the first or 8 meV in the second, and that gain is counted. One that runs out of steps may have up to 50 meV left. The size correction (after Kumagai and Oba) uses a static permittivity of 12.0 to 18.0 by axis.", "Only its likeliest places were calculated, so a lower one may have been missed. Only the nearest neighbours are listed, so longer bonds may be left out.", "The remaining notes are on the crystal's structure and ground state.", "The gap in r²SCAN is typically 20 to 30% too narrow, by our tests."], "structure": {"cell": {"a": 6.453, "b": 9.26, "c": 9.316, "alpha": 64.71, "beta": 83.38, "gamma": 89.38}, "sites": [["Sr", "2i", 0.0959, 0.2087, 0.4241], ["Sr", "2i", 0.2057, 0.4158, 0.6483], ["Sr", "2i", 0.237, 0.0115, 0.0595], ["Sr", "2i", 0.3473, 0.5904, 0.1746], ["Sr", "2i", 0.3972, 0.845, 0.7383], ["Mo", "2i", 0.0783, 0.3563, 0.0252], ["Mo", "2i", 0.3802, 0.785, 0.4134], ["N", "2i", 0.0318, 0.5518, 0.8234], ["N", "2i", 0.0892, 0.8082, 0.9645], ["N", "2i", 0.15, 0.6729, 0.3989], ["N", "2i", 0.2694, 0.9491, 0.4584], ["N", "2i", 0.3476, 0.2991, 0.0514], ["N", "2i", 0.451, 0.1359, 0.783], ["N", "2i", 0.4672, 0.3465, 0.4223]], "relaxed_in": "r²SCAN", "starting_structure": "a measured one from the Crystallography Open Database"}, "values": {"host_band_gap_eV": 2.09, "stable_charges": [1, -1], "transition_levels": [{"charges": "+1/-1", "above_valence_band_eV": 0.94, "below_conduction_band_eV": 1.15}], "formation_energy_with_fermi_level_at_valence_band_top_eV": {"+1": 0.14, "-1": 2.01}, "formation_energy_with_fermi_level_in_mid_gap_eV": 0.97, "growth_for_these_energies": {"favours_the_defect": "most", "chemical_potentials_from_elements_at_0_K_eV": {"H": -0.71}, "in_equilibrium_with": ["H₂ gas at 1000 K and 1 bar"]}}, "ground_state": {"method": "r²SCAN", "program": "our DFT code", "energy_above_hull_meV_per_atom": 0, "magnetic_order": "none"}, "notes_on_the_results": {"notes": ["Aligned by the mean electrostatic potential, HSE06's valence-band top lies 0.43 eV below r²SCAN's, and its conduction-band bottom 0.24 eV above r²SCAN's, whose gap is 1.42 eV with the supercell's settings. Unless it is said below, a deep level stays put while those edges move, so its depth changes by that edge's shift.", "The level (+1/−1) takes more than one electron at once (negative U), and there the charge 0 lies 0.32 eV higher with its hole self-trapped (and its self-interaction taken out).", "At a charge of +1, it has 1 N at 1.05 Å. At a charge of −1, it has 5 Sr at 2.46 to 2.96 Å and 3 N at 2.68 to 2.86 Å.", "The following capture's numbers are only for information, and aren't settled, since one of its two states is never stable. At a charge of 0 the defect can capture an electron from the conduction-band bottom, which frees 1.47 eV. The atoms then move, by 1.5 amu^½ Å in mass-weighted distance, and give 0.41 eV to phonons, so the emission peaks at 1.06 eV. Of that relaxation, 0.19 eV is the correction for the cell's size, mostly for the ions' polarisation beyond it. The motion and its forces are only those within the cell. By the forces that set off that motion, the phonons' mean energy is 75 meV, and so the Huang–Rhys factor is 5.4. That makes the band 0.41 eV wide at half its height in the cold, and 0.44 eV at 300 K. The two states' parabolas cross 0.69 eV up, which is the classical barrier to capture without light. Any error in HSE06's gap passes into these energies. This capture is at the level (0/−1), 0.62 eV above the valence-band top and 1.47 eV below the conduction-band bottom. That isn't among the levels above, since the state at a charge of 0 misses being stable by 0.32 eV where it comes nearest. In that state the hole traps itself. It is shared by two Mo that were already bonded, and hold 38% and 36% of its orbital. Their bond lengthens from 2.70 to 2.72 Å. The first Mo's 4 bonds to N, of 1.82 to 2.04 Å, shorten by 0.03 Å. Farther out, one H at 3.95 Å moves most, by 0.10 Å inwards.", "With the Fermi level at the valence-band top, the formation energy is 1.40 eV at a charge of 0. By these runs that charge is never stable.", "H₂ is taken as no richer than at 1000 K and 1 bar, and all else is at 0 K. With the Fermi level less than 0.07 eV below the conduction-band bottom its energy is below zero, so it would form until it had pushed the Fermi level back."]}, "run_times": {"this_property": ["Our DFT code, r²SCAN single point (28 atoms, 24 k-points): 8 s on 16 vCPUs (AMD EPYC).", "Our DFT code, HSE06 single point with band energies (28 atoms, 36 k-points, bands at 2 k-points): 4.9 min on 32 vCPUs (AMD EPYC).", "Our DFT code, r²SCAN single point with band energies (28 atoms, 48 k-points, bands at 4 k-points): 15 s on 16 vCPUs (AMD EPYC).", "Our DFT code, r²SCAN DFPT Γ-point phonons, permittivity and Born charges with their ground state (28 atoms, 48 k-points, further k-points of its own for the field's response): 3.7 min on 16 vCPUs (AMD EPYC).", "pydefect, finite-size charge corrections, 25 runs: 2 to 3 s each on 4 vCPUs (AMD EPYC), summing to 51 s.", "Its runs, timed or not, include those on the perfect crystal, and any on an element, but not those behind its hull of competing phases."]}}